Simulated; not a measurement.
{"formula": "ScNbB4", "space_group": "Immm", "property": "orbital make-up of the electronic states", "method": {"name": "r²SCAN, with Löwdin's projections of the states", "program": "our DFT code", "known_error": "In our tests on 61 crystals, our DFT code and VASP agreed within 0.05 eV on a centre and 1 point on a share nine times in ten, but another choice of orbitals often changes a share by 10 to 60% of itself, and typically moves a centre by 0.1 eV, or by 0.3 for an early metal's d and 0.7 for a metal's p."}, "notes": ["Our DFT code projects the states on free atoms' orbitals, made orthogonal by Löwdin's method, and our own script averages over energy, so counts and shares are approximate.", "A shell's centre is the mean energy of the middle 80% of its filled states, over all its element's atoms, and its marks are the means around their 10% and 90% points. Its count includes its share of the bonds, so a formally empty shell has one too.", "Energies are from the Fermi level, and states are counted down to −17 eV. A shell may have gaps between its marks, so its centre is a mean and needn't be a level. Weight in a distant band can pull a mark far out, and the centre too.", "Densities of states are of both spins, and are converged to about 5%, except beside narrow peaks and in dips. Those at the Fermi level are averaged over about 0.1 eV, so beside a steep edge they take in its tail.", "The rest of the states lies in shells that aren't named, such as most elements' outer s, or in no orbital, as between the atoms. Most metals' empty p shells aren't projected on, so their neighbours' counts and shares take in part of that weight.", "The d shell of Sc is wide enough to take in part of the neighbours' states, so its weight in the filled states and at the Fermi level can be too high."], "values": {"filled_shells": {"Sc 3d": {"electrons_per_atom": 1.9, "centre_eV": -3.5, "lower_mark_eV": -9.1, "upper_mark_eV": -1.0}, "Nb 4d": {"electrons_per_atom": 4.0, "centre_eV": -3.83, "lower_mark_eV": -9.0, "upper_mark_eV": -1.2}, "B 2p": {"electrons_per_atom": 2.5, "centre_eV": -4.98, "lower_mark_eV": -9.6, "upper_mark_eV": -2.4}}, "states_at_the_fermi_level_per_eV_per_atom": 0.13, "mean_states_per_eV_per_atom_in_ranges_from_the_fermi_level": {"−1.5 to 0 eV": 0.14, "−0.3 to 0 eV": 0.095, "0 to 0.3 eV": 0.15, "0 to 1.5 eV": 0.25}, "shares_at_the_fermi_level_percent": {"Nb 4d": 52, "B 2p": 23, "Sc 3d": 22, "the rest": 3}, "states_at_the_fermi_level_per_eV_per_atom_of_its_element": {"Sc 3d": 0.17, "Nb 4d": 0.4, "B 2p": 0.045}}, "structure": {"cell": {"a": 3.1, "b": 5.367, "c": 6.822}, "sites": [["Sc", "2a", 0, 0, 0], ["Nb", "2c", 0.5, 0.5, 0], ["B", "8l", 0, 0.3347, 0.2512]], "relaxed_in": "r²SCAN", "starting_structure": "a calculated one, made by putting other elements into a structure from the Materials Project or the Crystallography Open Database and relaxing it with the learned potential PET-OMat"}, "ground_state": {"method": "r²SCAN", "program": "our DFT code", "energy_above_hull_meV_per_atom": 16, "magnetic_order": "none"}, "notes_on_the_results": {"notes": ["Within 1.5 eV of the Fermi level the density of states, per eV and atom and averaged over about 0.1 eV, is highest (0.34) at +1.00 eV. Within 1.5 eV of the Fermi level it is lowest (0.082) at −0.25 eV.", "The remaining notes are on the crystal's structure and ground state.", "The crystal lies 16 meV per atom above another structure of this formula, one from our own calculations in space group P6/mmm."]}, "run_times": {"this_property": ["Our DFT code, r²SCAN single point with density of states (6 atoms, 13×13×13 k-mesh, 24×24×24 k-mesh for the density of states): 20 s on 16 vCPUs (AMD EPYC)."]}}